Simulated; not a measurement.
{"material": "ScCu2", "structure_type": "space group I4/mmm", "space_group": "I4/mmm (139)", "method": "Plane-wave PAW DFT, on a perfect, fully ordered crystal. r²SCAN, PBEsol and RPBE each relaxed it at 0 K within its space group, and searched its primitive cell for a lower electronic or magnetic state. Each keeps its own lattice. The main method is r²SCAN, whose lattice and moments any further method takes, with no such search. Spin–orbit coupling is left out unless it's named. Each film or square line is a flawless single crystal at 295 K, with the bulk's bands, and with walls that are assumed to scatter every electron diffusely. Grain boundaries, liners, surface states and confinement are left out, so the narrowest widths only show that model's limit. It's solved in the relaxation-time approximation, in which each state takes the transport time of the nearest patch of the Fermi surface in the bulk's full Boltzmann solution for scattering by phonons. A mean is over 192 evenly spread orientations, as for long grains in series.", "lab_check": "This model passed its lab check on elemental metals' films. With diffuse faces the main method differed from 16 measured rises in resistivity of thin single-crystal films, of 6 elemental metals and nearly all from one laboratory, by 39% on average (12 too low), where our limit for passing is 50%, and gave about half of the one magnet's. It differed from 12 less certain values by a factor of 1.5 on average. An earlier study of this model missed a stricter limit on more films. Lines are unchecked. No compound has a firm check.", "conventional_cell_by_method": {"r²SCAN": {"a_A": 3.2691, "c_A": 8.3282}, "PBEsol": {"a_A": 3.251, "c_A": 8.2456}, "RPBE": {"a_A": 3.348, "c_A": 8.4732}}, "primitive_cell_in_r²SCAN": {"vectors_A": [[-1.6345, 1.6345, 4.1641], [1.6345, -1.6345, 4.1641], [1.6345, 1.6345, -4.1641]], "fractional_sites": [["Sc", 0.0, 0.0, 0.0], ["Cu", 0.3253, 0.3253, 0.0], ["Cu", 0.6747, 0.6747, 0.0]]}, "largest_difference_from_a_fuller_solution_on_the_Cartesian_axes_at_5_to_20_nm_percent": {"r²SCAN": 1.6, "PBEsol": 1.5, "RPBE": 1.8}, "widths_nm": [2, 3, 4, 5, 7, 10, 15, 20, 30, 50], "mean_resistivity_uohm_cm": {"r²SCAN": {"bulk": 12.8, "film": [44.2, 34.8, 29.8, 26.6, 22.9, 19.9, 17.5, 16.2, 15.0, 14.0], "line": [83.4, 60.2, 48.5, 41.4, 33.1, 26.9, 22.0, 19.6, 17.2, 15.3]}, "PBEsol": {"bulk": 12.0, "film": [42.1, 33.1, 28.3, 25.3, 21.7, 18.8, 16.5, 15.3, 14.1, 13.2], "line": [79.9, 57.6, 46.3, 39.5, 31.6, 25.6, 20.9, 18.6, 16.2, 14.4]}, "RPBE": {"bulk": 12.2, "film": [43.6, 34.3, 29.3, 26.2, 22.4, 19.4, 17.0, 15.7, 14.5, 13.5], "line": [83.4, 60.1, 48.2, 41.1, 32.8, 26.5, 21.6, 19.1, 16.7, 14.8]}}, "least_and_most_of_the_orientations_tried_in_r²SCAN_uohm_cm": {"film": {"5 nm": [20.0, 32.0], "10 nm": [16.1, 23.5], "20 nm": [13.9, 18.9]}, "line": {"5 nm": [30.1, 46.7], "10 nm": [21.0, 30.8], "20 nm": [16.3, 22.6]}}, "by_top_face_in_r²SCAN_uohm_cm": {"(001), with the current along [100]": {"film": {"5 nm": 20.0, "10 nm": 16.3, "20 nm": 14.1}, "line": {"5 nm": 30.1, "10 nm": 21.0, "20 nm": 16.3}}, "(001), with the current at right angles to [100]": {"film": {"5 nm": 20.0, "10 nm": 16.3, "20 nm": 14.1}, "line": {"5 nm": 30.2, "10 nm": 21.0, "20 nm": 16.3}}, "(100), with the current along [010]": {"film": {"5 nm": 20.4, "10 nm": 16.1, "20 nm": 13.9}, "line": {"5 nm": 30.1, "10 nm": 21.0, "20 nm": 16.3}}, "(100), with the current at right angles to [010]": {"film": {"5 nm": 27.3, "10 nm": 21.6, "20 nm": 18.2}, "line": {"5 nm": 45.5, "10 nm": 30.3, "20 nm": 22.2}}, "(110), with the current along [1-10]": {"film": {"5 nm": 30.0, "10 nm": 21.1, "20 nm": 16.2}, "line": {"5 nm": 40.7, "10 nm": 26.0, "20 nm": 18.6}}, "(110), with the current at right angles to [1-10]": {"film": {"5 nm": 32.0, "10 nm": 23.5, "20 nm": 18.9}, "line": {"5 nm": 46.2, "10 nm": 30.8, "20 nm": 22.6}}, "(101), with the current along [010]": {"film": {"5 nm": 21.3, "10 nm": 16.6, "20 nm": 14.1}, "line": {"5 nm": 30.3, "10 nm": 21.1, "20 nm": 16.4}}, "(101), with the current at right angles to [010]": {"film": {"5 nm": 30.4, "10 nm": 22.4, "20 nm": 18.2}, "line": {"5 nm": 44.7, "10 nm": 29.5, "20 nm": 21.7}}, "(111), with the current along [1-10]": {"film": {"5 nm": 29.3, "10 nm": 20.7, "20 nm": 16.1}, "line": {"5 nm": 40.9, "10 nm": 26.1, "20 nm": 18.7}}, "(111), with the current at right angles to [1-10]": {"film": {"5 nm": 30.0, "10 nm": 22.4, "20 nm": 18.3}, "line": {"5 nm": 46.7, "10 nm": 30.5, "20 nm": 22.2}}}, "mean_resistivity_of_a_10_nm_line": {"range_across_methods_as_percent_of_their_mean": 4.8, "over_copper's_in_the_same_functional": {"r²SCAN": 3.31, "PBEsol": 3.19, "RPBE": 3.06}}, "mean_resistivity_of_a_5_nm_line": {"range_across_methods_as_percent_of_their_mean": 4.5, "over_copper's_in_the_same_functional": {"r²SCAN": 2.85, "PBEsol": 2.75, "RPBE": 2.66}}, "run_times": ["r²SCAN relaxation of the crystal, with a search for lower electronic states, in the DFT code (3 atoms): 204 s on 32 vCPUs (AMD EPYC).", "PBEsol relaxation of the crystal, with a search for lower electronic states, in the DFT code (3 atoms): 206 s on 32 vCPUs (AMD EPYC 9755).", "RPBE relaxation of the crystal, with a search for lower electronic states, in the DFT code (3 atoms): 336 s on 32 vCPUs (Intel Xeon).", "r²SCAN phonons and phonon-limited resistivity, in the DFT code (3 atoms): 114 s on one H100.", "PBEsol phonons and phonon-limited resistivity, in the DFT code (3 atoms): 58 s on one H100.", "RPBE phonons and phonon-limited resistivity, in the DFT code (3 atoms): 82 s on one H100."]}